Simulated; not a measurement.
{"formula": "Hf3Sb", "space_group": "I-4", "property": "electric field gradients and quadrupole couplings", "method": {"name": "r²SCAN", "program": "dft", "known_error": "In our tests on 74 crystals, 83 quadrupole couplings of various elements lay typically 10% from the measured ones, and within 25% four times in five, though small ones can be far off."}, "notes": ["The gradients are for atoms at rest. Vzz is the tensor's principal value of largest size. A coupling is the size of eQVzz/h, for the isotope's tabulated quadrupole moment Q (Stone, IAEA, INDC(NDS)-0833, 2021). A site's number counts its element's sites in the structure's order.", "Spin–orbit coupling is left out, which can move the gradients at and beside Hf and Sb. In our tests it moved some heavy elements' by next to nothing, and Bi's in Bi₂Se₃ by over half."], "caution": "Some of these results are doubtful; see the notes after them.", "values": {"sites": {"Hf1": {"Vzz_1e21_V_per_m2": -19.4, "asymmetry": 0.59, "isotope": "177Hf", "quadrupole_coupling_size_MHz": 1579, "highest_NQR_line_MHz": 326}, "Hf2": {"Vzz_1e21_V_per_m2": -10.6, "asymmetry": 0.41, "isotope": "177Hf", "quadrupole_coupling_size_MHz": 866, "highest_NQR_line_MHz": 182}, "Hf3": {"Vzz_1e21_V_per_m2": -17.7, "asymmetry": 0.37, "isotope": "177Hf", "quadrupole_coupling_size_MHz": 1441, "highest_NQR_line_MHz": 304}, "Sb": {"Vzz_1e21_V_per_m2": 6.33, "asymmetry": 0.14, "Vzz_axis": "at 81° to its shortest bond (to Hf)", "isotope": "121Sb", "quadrupole_coupling_size_MHz": 83.2, "highest_NQR_line_MHz": 24.8}}}, "structure": {"cell": {"a": 11.203, "c": 5.664}, "sites": [["Hf", "8g", 0.0241, 0.1454, 0.2245], ["Hf", "8g", 0.0821, 0.6059, 0.0459], ["Hf", "8g", 0.1854, 0.7152, 0.4886], ["Sb", "8g", 0.034, 0.2093, 0.7229]], "relaxed_in": "r²SCAN", "starting_structure": "a calculated one from the Materials Project"}, "ground_state": {"method": "r²SCAN", "program": "dft", "energy_above_hull_meV_per_atom": 0, "magnetic_order": "none"}, "notes_on_the_results": {"notes": ["Among the atoms of Sb, Vzz lies along 4 different directions.", "By Löwdin's projections, Sb's p orbital along the axis of Vzz holds 1.21 electrons, and the two across it 1.24 each on average. These counts move charge from anions to cations, so they compare only between sites with like neighbours, and to about 0.03 electron. In our tests an imbalance of under 0.2 electron followed the gradient poorly.", "At Hf1, Hf2 and Hf3, a coarser mesh of k-points may change the gradient by up to a quarter, or by 0.04 × 10²¹ V/m² where it is small.", "The remaining notes are on the crystal's structure and ground state.", "Learned potentials relaxed some other structures of this formula and put them higher, and DFT didn't calculate them, so one may still be lower."]}, "run_times": {"this_property": ["r²SCAN single point with electric field gradients, 2 runs (16 atoms): 41 s (320 k-points) and 75 s (648 k-points) on 16 vCPUs (AMD EPYC).", "r²SCAN single point (16 atoms, 320 k-points): 54 s on 16 vCPUs (AMD EPYC).", "Together these used 45 vCPU-minutes."]}}